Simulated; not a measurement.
{"step": "SiF3CH3* → SiF2CH3* + F*", "face": "Mo₅Si₃(110)", "about": "Part of a network of reactions for the thermal atomic layer deposition of Mo5Si3 on itself. The slab was cut from the crystal at rev-vdW-DF2's lattice (a = 9.661, c = 4.905 Å), and is 6.8 Å thick, with its lowest 39% of atoms held and Si outermost. In rev-vdW-DF2 it had the lowest surface energy of 18 endings of 3 low-index faces that aren't polar, each in its smallest cell, at chemical potentials midway between those of the film's equilibria with its two neighbouring solids. In rev-vdW-DF2's tests of this slab with Cl, CO and an adatom, a finer k-mesh than the energies' moved an energy of adsorption by up to 0.01 eV (0.7%), a wider cell (where the site was the same) by 0.010 eV (0.5%), and more held layers by 0.11 eV (5.8%), where the percentages are of those energies' mean size.", "method": "Plane-wave PAW DFT in our DFT code. rev-vdW-DF2 made the structures and vibrations, from starts that learned potentials proposed, and r²SCAN+rVV10, optB88-vdW and RPBE are single points on those structures. optB88-vdW is close kin to rev-vdW-DF2, so their agreement shows little, and RPBE has no dispersion, so it binds large fragments too weakly. A star marks what is adsorbed. Each fragment is alone in its cell on a clean face, where a film that grows is crowded and rough. Energies are electronic, with no zero-point energy unless they say so. The slab is Mo30Si24, with its lowest 21 atoms held, in a cell of 1.01 nm² by 25 Å, with a dipole correction. Its k-mesh is 2×2 shifted for structures and 3×3 for energies, which are extrapolated from a Gaussian smearing of 0.2 eV. Each energy had a search for lower electronic states. rev-vdW-DF2's also tested for a magnet, and the other methods have spin only where it found one. Wavenumbers are with the slab held still, so by the reduced mass the stretch of a bond to one of its atoms is too low, by up to about half where that atom is much the lighter. Reactants and products are each at their lowest found, and apart, from runs that aren't among those timed here. For a metal complex that any cycle doses, a whole silane, H2, O2, O3 and N2O, that is only among the forms in which it lands from the gas. Free molecules and solids were relaxed in rev-vdW-DF2 too, in cells and meshes of their own, and each method has one cutoff for them and the slab. Atoms count as bonded within 1.22 times the sum of their covalent radii plus 0.1 Å, and hollows of different stacking aren't told apart.", "search": "The learned potential PET-MAD began 18 scans and 40 guesses with the bonds half made, and refined the lowest, which it also tried at 24 other places. Another learned potential climbed from 32 copies of the lowest tops. DFT tried 4 of the lowest paths, and a lower one may exist. Moves between sites and conformers are taken to be faster than the step. One calculator jumped between all these structures, which is the likely cause of any warning on its trajectory's energy.", "known_errors": ["Against 15 barriers of small molecules on Ru, Rh, Ir and NiAl, derived from measurements (three are those of functionals that match molecular beams, one of them RPBE), the mean absolute error was 0.41 eV (46% of the mean size) in rev-vdW-DF2, 0.50 (55%) in r²SCAN+rVV10, 0.35 (39%) in optB88-vdW and 0.16 (18%) in RPBE. On average rev-vdW-DF2 put the 7 from the gas 0.56 eV (77%) too low, the 5 splittings on the surface 0.29 eV (31%) too low and the 3 recombinations 0.28 eV (22%) too high. In rev-vdW-DF2, 29 differences between them of over 0.2 eV (0.87 on average) were 58% off, and 86% had the right sign. So rev-vdW-DF2 missed our pass mark (0.2 eV and 25%, with differences under 50% off and 85% right in sign). RPBE met it. Trends between faces are barely tested. No measured case had a halogen, a precursor or a large ligand, or was on Mo or a silicide.", "A random 162 steps were searched again on PET-MAD alone, about three times as hard and from another seed. In rev-vdW-DF2 its top was over 0.1 eV lower (about 14% of a typical barrier) in 24, and that much higher in 11. Only 10 of the lower ones were converged saddles that lead to the products, and those were at most 0.5 eV lower.", "As a test of the program alone, VASP made r²SCAN+rVV10 single points on the same structures for 1099 steps of smaller fragments without spin. Its barriers differed from our DFT code's by a mean 0.004 eV (0.6% of their mean size), and by at most 0.03."], "outcome": "The top is a saddle that was converged on DFT's forces, with a negative curvature along its mode. DFT relaxations from its two sides gave the structures before and after it. Those could stop at 0.05 eV/Å, so either may be a shelf and no true minimum.", "top_above_the_reactants_eV": {"rev-vdW-DF2": 0.99, "r²SCAN+rVV10": 1.02, "optB88-vdW": 1.01, "RPBE": 1.26, "range": "0.27 eV, 25% of their mean size (0.03 eV without RPBE)"}, "top_above_the_free_molecule_eV": {"rev-vdW-DF2": 0.68, "r²SCAN+rVV10": 0.67, "optB88-vdW": 0.61, "RPBE": 1.37, "range": "0.76 eV, 91% of their mean size (0.07 eV without RPBE)", "signs": "agree"}, "reaction_energy_eV": {"rev-vdW-DF2": -0.16, "r²SCAN+rVV10": -0.18, "optB88-vdW": -0.12, "RPBE": 0.24, "range": "0.42 eV, 240% of their mean size (0.06 eV without RPBE)", "signs": "differ, but only by RPBE's"}, "rates": {"about": "By transition-state theory, at kT/h over the highest in free energy of the top and the two sides, with no tunnelling, diffusion or count of equivalent paths. Where two fragments meet, a constant is per site, and is to be multiplied by both coverages. The adsorbate's atoms vibrate harmonically on a rigid slab, with imaginary modes and those under 50 cm⁻¹ raised to that, which understates the entropy of what is loosely bound.", "°C": [200, 300, 400], "forward": {"rev-vdW-DF2_zero_point_change_to_the_top_eV": -0.03, "rev-vdW-DF2_prefactor_over_the_top_at_300_°C_per_s": "3.5e+11", "log10_rate_constant_per_s": {"rev-vdW-DF2": [1.4, 3.1, 4.4], "r²SCAN+rVV10": [1.1, 2.9, 4.2], "optB88-vdW": [1.1, 2.9, 4.2], "RPBE": [-1.5, 0.8, 2.4], "range": [2.9, 2.3, 2.0], "range_without_RPBE": [0.3, 0.2, 0.2]}}, "backward": {"rev-vdW-DF2_zero_point_change_to_the_top_eV": 0.0, "rev-vdW-DF2_prefactor_over_the_top_at_300_°C_per_s": "5.2e+12", "log10_rate_constant_per_s": {"rev-vdW-DF2": [0.4, 2.6, 4.1], "r²SCAN+rVV10": [0.0, 2.2, 3.8], "optB88-vdW": [0.5, 2.7, 4.2], "RPBE": [1.8, 3.7, 5.1], "range": [1.8, 1.5, 1.3], "range_without_RPBE": [0.5, 0.5, 0.4]}}, "from_the_gas": {"about": "Of an ideal gas that is trapped at every collision, and then either leaves or takes this step, on 15 sites a nm².", "collisions_per_site_and_s_at_10_Pa": [8100.0, 7300.0, 6800.0], "log10_chance_per_collision": {"rev-vdW-DF2": [-11.4, -9.9, -8.9], "r²SCAN+rVV10": [-11.2, -9.8, -8.8], "optB88-vdW": [-10.6, -9.3, -8.4], "RPBE": [-18.7, -16.0, -14.1], "range": [8.1, 6.7, 5.7], "range_without_RPBE": [0.8, 0.6, 0.5]}}}, "in_rev-vdW-DF2": {"apart": {"SiF3CH3*": "no bond to the slab", "SiF2CH3*": "Si to 2 Mo; F to 1 Mo", "F*": "F to 1 Si"}, "along_the_path": {"before": {"eV_against_the_top_on_the_structures_mesh": -0.94, "parting_Si5–F6_Å": 1.6, "bonded": "no bond to the slab"}, "top": {"eV_against_the_top_on_the_structures_mesh": 0.0, "parting_Si5–F6_Å": 1.81, "bonded": "Si to 1 Si; F to 1 Mo"}, "after": {"eV_against_the_top_on_the_structures_mesh": -0.74, "parting_Si5–F6_Å": 3.85, "bonded": "Si to 1 Si; F to 2 Mo"}}, "at_the_top": {"bonds_to_the_slab_Å": {"Si5–Si(s)": [2.66], "F6–Mo(s)": [2.22]}, "own_bonds_Å": {"C1–H2": 1.1, "C1–H3": 1.1, "C1–H4": 1.1, "C1–Si5": 1.86, "Si5–F6": 1.81, "Si5–F7": 1.61, "Si5–F8": 1.64}, "bader_charge_e": -0.35, "bader_charges_e": {"C1": -0.72, "H2": 0.04, "H3": 0.02, "H4": 0.03, "Si5": 2.83, "F6": -0.84, "F7": -0.85, "F8": -0.86}, "work_function_eV": {"clean": 4.92, "with_it": 5.38}, "d_band_centre_of_the_bonded_atoms_when_clean_eV": -0.32, "largest_move_of_a_slab_atom_Å": 0.09, "wavenumbers_cm-1": "61i 24 61 73 85 109 134 201 257 307 312 390 435 669 737 769 814 844 1242 1398 1405 2947 3017 3042", "structure_Å": "C1 0.00 0.00 3.16; H2 0.14 0.56 4.10; H3 -0.63 0.60 2.49; H4 -0.54 -0.94 3.37; Si5 1.64 -0.38 2.39; F6 1.01 -1.62 1.24; F7 2.47 -1.55 3.13; F8 2.62 0.86 2.86; Si(s) 1.90 0.90 0.07; Mo(s) 1.37 -1.49 -0.95"}}, "notes": ["SiF3CH3* is taken as it lands from the gas, with no full bond from its Si to the slab. A form with one may be much lower, and may be the one in which it lands on another face.", "In RPBE the reactant lies above the free molecule at this structure, so that method's rates here mean little."], "run_times": ["a search for a fragment's poses with the learned potential PET-MAD (62 atoms): 639 s on 16 vCPUs (AMD EPYC).", "a search for a step's saddles with the learned potential PET-MAD (62 atoms): 2,672 s on 16 vCPUs (Intel Xeon).", "rev-vdW-DF2 search for a saddle and its ends in our DFT code, with the learned potential PET-MAD choosing the steps, 2 runs (62 atoms): 708 to 950 s each on 16 vCPUs (Intel Xeon).", "rev-vdW-DF2 relaxation of a slab in our DFT code (54 atoms): 20 s on 16 vCPUs (AMD EPYC).", "rev-vdW-DF2 single point on a slab in our DFT code, with a search for lower electronic states, 3 runs (54 to 62 atoms): 17 to 641 s each on 16 vCPUs (AMD EPYC, Intel Xeon).", "r²SCAN+rVV10 single point on a slab in our DFT code, with a search for lower electronic states, 2 runs (54 to 62 atoms): 51 to 154 s each on 16 vCPUs (AMD EPYC, Intel Xeon).", "optB88-vdW single point on a slab in our DFT code, with a search for lower electronic states, 2 runs (54 to 62 atoms): 41 to 55 s each on 16 vCPUs (AMD EPYC, Intel Xeon).", "RPBE single point on a slab in our DFT code, with a search for lower electronic states, 2 runs (54 to 62 atoms): 36 to 41 s each on 16 vCPUs (Intel Xeon).", "searches for saddles and their ends with a learned potential, and not DFT (62 atoms): 23 s on one shared H100.", "rev-vdW-DF2 force constants of an adsorbate by finite differences in our DFT code, 2 runs (62 atoms): 468 to 506 s each on 16 vCPUs (Intel Xeon)."]}